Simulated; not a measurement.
{"formula": "FeAl", "space_group": "Pm-3m", "property": "relaxed structure and ground state", "method": {"name": "BLYP", "program": "dft", "in_general": "The crystal is relaxed with density functional theory in a plane-wave PAW code, using BLYP, a GGA functional, with spin. DFT starts from a learned potential's guess (PET-MAD or PET-OMat) where that lies near the starting structure, and from the starting structure too where the guess goes far. A few collinear magnetic orders are tried wherever a moment survives, and the relaxation keeps the starting symmetry unless such an order lowers it. All this is at 0 K, for perfectly ordered crystals, without zero-point energy, spin–orbit coupling, a Hubbard U or long-range dispersion forces."}, "caution": "Some of these results are doubtful; see the notes after them.", "structure": {"cell": {"a": 2.899}, "sites": [["Fe", "1a", 0, 0, 0], ["Al", "1b", 0.5, 0.5, 0.5]], "relaxed_in": "BLYP", "starting_structure": "a measured one from the Crystallography Open Database", "before_relaxation": {"space_group": "Pm-3m", "cell": {"a": 2.91}, "sites": [["Fe", "1a", 0, 0, 0], ["Al", "1b", 0.5, 0.5, 0.5]]}}, "values": {"volume_Å3_per_atom": 12.19, "density_g_per_cm3": 5.64, "formation_energy_eV_per_atom": -0.318, "band_gap_eV": 0.0, "magnetic_order": "ferromagnetic", "net_spin_moment_μB_per_formula_unit": 0.66, "largest_atomic_spin_moment_μB": 0.69}, "measured": ["Measured at an unlisted temperature: a = 2.910 Å (Makhlouf et al., Journal of Magnetism and Magnetic Materials 135, 257, 1994; COD 1541193). The relaxed volume is 1.1% smaller."], "notes_on_the_results": {"notes": ["Relaxed FeAl: space group Pm-3m, 2 atoms in the primitive cell, 12.19 Å³ per atom, 5.64 g/cm³", "Neighbours: Fe has 8 Al at 2.51 Å and 6 Fe at 2.90 Å. Al has 8 Fe at 2.51 Å and 6 Al at 2.90 Å.", "Formation energy: −0.318 eV per atom, from ferromagnetic bcc Fe (space group Im-3m) and fcc Al (space group Fm-3m).", "Magnetism: undecided, since the lowest states are too close to rank with confidence. One has opposed spins and no net moment, and the results here are for another, which is ferromagnetic, with a net moment of 0.66 μB per formula unit (μ₀M = 0.316 T). The moments within atomic spheres, whose radii are about 0.4 of each atom's shortest bond and so grow with it, are Fe 0.69 μB.", "This is the lowest state found from 11 collinear starts. On the structure relaxed from parallel spins, rougher runs with fewer k-points give the states these energies in meV per Fe, by the share of Fe–Fe pairs that are opposed: parallel, 0; 1/6 at 2.90 Å, +7.0; 1/3 at 2.90 Å, +19.1; half at 2.90 Å, +24. With each relaxed and with the full k-points, the best other state (2/3 at 2.90 Å) lies 1.9 meV per Fe higher. The list leaves out further states, from +26 up.", "Band gap (BLYP): none, so it is a metal. The density of states at the Fermi level, averaged over about 0.1 eV, is 1.12 per eV per atom. Its spin polarisation is 74%, in favour of the minority spin."]}, "run_times": {"this_calculation": ["BLYP single point, 14 runs: from 1 s (2 atoms, 500 k-points, spin-polarised) to 11 s (8 atoms, 2,048 k-points, spin-polarised) on 4 vCPUs (AMD EPYC), summing to 51 s.", "BLYP relaxation, 8 runs (spin-polarised): from 7 s (2 atoms, 4,000 k-points, 5 steps) to 18 s (8 atoms, 392 k-points, 5 steps) on 4 vCPUs (AMD EPYC), summing to 87 s.", "BLYP relaxation, 2 runs (4 atoms, spin-polarised): 5 s (4,096 k-points, 3 steps) and 8 s (4,114 k-points, 4 steps) on 16 vCPUs (AMD EPYC).", "BLYP single point with band energies (2 atoms, 8,192 k-points, bands at 288 k-points, spin-polarised): 4 s on 4 vCPUs (AMD EPYC).", "Together these used 13 vCPU-minutes."]}}